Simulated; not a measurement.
{"formula": "Y3Mg9Ag2", "space_group": "Immm", "property": "electric field gradients and quadrupole couplings", "method": {"name": "r²SCAN", "program": "dft", "known_error": "In our tests on 74 crystals, 83 quadrupole couplings of various elements lay typically 10% from the measured ones, and within 25% four times in five, though small ones can be far off."}, "notes": ["The gradients are for atoms at rest. Vzz is the tensor's principal value of largest size. A coupling is the size of eQVzz/h, for the isotope's tabulated quadrupole moment Q (Stone, IAEA, INDC(NDS)-0833, 2021). A site's number counts its element's sites in the structure's order."], "caution": "Some of these results are doubtful; see the notes after them.", "structure": {"cell": {"a": 4.903, "b": 11.078, "c": 12.292}, "sites": [["Y", "2a", 0, 0, 0], ["Y", "4i", 0, 0, 0.2913], ["Mg", "2d", 0.5, 0, 0.5], ["Mg", "8l", 0, 0.2749, 0.1351], ["Mg", "8l", 0, 0.3675, 0.3665], ["Ag", "4h", 0, 0.1569, 0.5]], "relaxed_in": "r²SCAN", "starting_structure": "a calculated one from the Alexandria database"}, "values": {"sites": {"Y1": {"Vzz_1e21_V_per_m2": -5.77, "asymmetry": 0.0}, "Y2": {"Vzz_1e21_V_per_m2": -4.26, "asymmetry": 0.33}, "Mg1": {"Vzz_1e21_V_per_m2": -0.6, "asymmetry": 0.74, "Vzz_axis": "along a", "isotope": "25Mg", "quadrupole_coupling_size_MHz": 2.91, "highest_NQR_line_MHz": 0.803}, "Mg2": {"Vzz_1e21_V_per_m2": 1.18, "asymmetry": 0.8, "Vzz_axis": "along c", "isotope": "25Mg", "quadrupole_coupling_size_MHz": 5.68, "highest_NQR_line_MHz": 1.55}, "Mg3": {"Vzz_1e21_V_per_m2": 0.87, "asymmetry": 0.74, "Vzz_axis": "towards a neighbouring Mg", "isotope": "25Mg", "quadrupole_coupling_size_MHz": 4.18, "highest_NQR_line_MHz": 1.15}, "Ag": {"Vzz_1e21_V_per_m2": -3.9, "asymmetry": 0.47}}}, "ground_state": {"method": "r²SCAN", "program": "dft", "energy_above_hull_meV_per_atom": 65, "magnetic_order": "none"}, "notes_on_the_results": {"notes": ["At Y1, Y2 and Ag, a coarser mesh of k-points may change the gradient by up to a quarter, or by 0.04 × 10²¹ V/m² where it is small."]}, "run_times": {"this_property": ["r²SCAN single point with electric field gradients, 2 runs (14 atoms): 10 s (320 k-points) and 25 s (640 k-points) on 16 vCPUs (Intel Xeon)."]}}